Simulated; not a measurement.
{"formula": "Zr3AsN", "space_group": "Cmcm", "property": "surface energy and work function", "of": {"face": "(1 3 0)", "termination": "As, with Zr at 0.16 Å beneath it as cut"}, "method": {"name": "r²SCAN on a slab", "program": "dft", "known_error": "In our r²SCAN tests, work functions were 0.2 eV too low on average and up to 0.7 (37 faces of 16 crystals), and five elements' mean surface energies within 21% of measurement; compounds' are untested."}, "notes": ["The surface stress is rough: in our test on one face of a metal, it went from 0.8 to 1.9 N/m with the mesh and the thickness.", "The cut breaks 27.5 Zr–Zr (3.09 to 3.50 Å), 9.2 Zr–As (2.73 to 2.78 Å) and 6.1 Zr–N (2.33 Å) bonds per nm², for the two new faces together.", "The slab is bare and stoichiometric. A learned potential (PET-OMat) chose its cut and starting positions, from which r²SCAN relaxed it. A reconstruction may have been missed, and no other thickness was tried."], "structure": {"cell": {"a": 3.5, "b": 11.176, "c": 8.537}, "sites": [["Zr", "4c", 0, 0.0588, 0.25], ["Zr", "8f", 0, 0.3683, 0.0543], ["As", "4c", 0, 0.7457, 0.25], ["N", "4a", 0, 0, 0]], "relaxed_in": "r²SCAN", "starting_structure": "a calculated one from the Alexandria database", "slab": {"atoms": 50, "thickness_A": 12.8, "surface_cell": {"a": 7.67, "b": 8.54, "gamma": 90.0}}}, "values": {"surface_energy_J_per_m2": 1.41, "work_function_eV": 3.51, "tensile_surface_stress_averaged_over_directions_N_per_m": 2.2, "outer_atoms_move_out_from_slab_middle_A": {"As": 0.13}}, "ground_state": {"method": "r²SCAN", "program": "dft", "energy_above_hull_meV_per_atom": 0, "magnetic_order": "none"}, "run_times": {"this_property": ["The learned potential PET-OMat, first guess at the structure, which DFT may not use (10 atoms): 14 s on 4 vCPUs (AMD EPYC).", "The learned potential PET-OMat, screening and relaxations of candidate slabs, 3 runs (at most 112 atoms): from 23 s (1 face) to 3.5 min (13 faces) on 16 vCPUs, summing to 4.4 min.", "r²SCAN relaxation in a fixed cell, 4 runs (cell with vacuum): from 35 s (60 atoms, 20 k-points, 6 steps) to 90 s (40 atoms, 44 k-points, 5 steps) on 16 vCPUs, summing to 3.6 min.", "r²SCAN single point, 8 runs: from 17 s (10 atoms, 1,456 k-points) to 99 s (20 atoms, 256 k-points, cell with vacuum) on 16 vCPUs, summing to 5.5 min.", "Together these used 3.6 vCPU-hours.", "These runs were for 4 cuts of its faces together."]}}